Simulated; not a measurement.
{"material": "amorphous SiO₂/largely crystalline HfO₂ with an oxide layer of 50% Al and 50% Ga", "family": "dipole layers between amorphous silica and largely crystalline hafnia", "design": {"dopant": "Ga", "codopant": "Al", "share": 50}, "added_cations_1e14_per_cm2": {"Al": 3.63, "Ga": 3.63}, "method": "Learned potentials made this structure. NEP89 quenched the two films, and PET-MAD relaxed them, and then, with every mass set to 25 u, melted the middle of the stack at 5000 K, held it at 3200 K for 4.5 ps, cooled it to 1400 K in 9 ps and then to 100 K, and relaxed it. r²SCAN at 500 eV (PAW, Γ point, dipole correction) then relaxed it for up to 12 steps, towards 0.12 eV/Å. Atoms tagged 0 stayed where the potentials put them, and those tagged 2 moved as one body. The undoped stacks' and crystalline oxides' values were calculated beforehand in the DFT code, with the same PAW files. A threshold shift is the vacuum step of a blank, which is the same stack with a layer of HfO₂, less this stack's.", "check_against_measurements": "This method missed its check: for six elements, differences between mean shifts were 0.32 V off, where 0.25 was allowed and predicting no change gives 0.44. That supports a large change's direction, and not its size. The other quantities are unchecked. Measured with Al alone, in other stacks: +40 mV for each 10¹⁴/cm² (Suarez-Segovia et al., IEEE Electron Device Letters), and +0.12 V for 0.56 nm of its oxide (Zheng et al., IEEE Transactions on Electron Devices, 2022). No measured shift was compared for Ga.", "limits": "There is no silicon channel, gate metal or fixed charge, and the layer was put at the interface by hand. The potentials have no explicit long-range electrostatics. PET-MAD's energies favour large dipoles more than r²SCAN's do, so it probably exaggerates differences between layers. The slab's free faces can set its gap. The melt's height is fixed by an assumed volume for each oxide, which the added thickness mostly repeats.", "note": "This is one small glass. Its step scatters from glass to glass by 0.6 to 1.2 V, depending on the layer, so only the mean of many is a prediction. A state's shares are as the DFT code divides it among the atoms, and another division would give other shares.", "zero_of_the_shifts": "The blank only adds HfO₂ to HfO₂, which should shift nothing, yet its vacuum step lies 0.26 ± 0.05 V from that of the stack with no layer, for an unknown cause. So the zero of these shifts is unsure by about that much, and those from the blank were mostly more negative than the measured ones.", "threshold_shift_of_all_cells_V": {"mean": 0.173, "standard_error": 0.076, "cells": 128, "mean_from_the_stack_with_no_layer": 0.437}, "r2SCAN": {"vacuum_step_hafnia_less_silica_eV": -0.662, "slab_gap_eV": 3.343, "highest_filled_state_shares": {"Si": 0.01, "O": 0.94, "Hf": 0.01, "Ga": 0.04, "Al": 0.0}, "lowest_empty_state_shares": {"Si": 0.01, "O": 0.52, "Hf": 0.34, "Ga": 0.1, "Al": 0.03}, "threshold_shift_V": 0.266, "largest_force_left_eV_per_angstrom": 0.061, "dopants": {"Al": {"effective_coordination_number": 4.14, "oxygen_bond_angstrom": 1.801, "share_of_its_oxygens_on_Si": 0.44, "share_of_its_oxygens_on_Hf": 0.62}, "Ga": {"effective_coordination_number": 4.06, "oxygen_bond_angstrom": 1.884, "share_of_its_oxygens_on_Si": 0.21, "share_of_its_oxygens_on_Hf": 0.64}}, "Si_O_Si_bridges": 42, "oxygens_on_one_Si": 12, "O_O_bonds": 0}, "structure_from_the_learned_potentials": {"cell_angstrom": [10.5, 10.5, 30.0], "elements": "Si O O Si Si Si Si O O Si Si O Si O O O O O O Si O O Si O O O O Si O Si O Si O O O O O O Si O O O Si O Si O Si Si O Si O Si Si O O Si O O O O O O O Si O Si O O O O O O O O O O Hf O O O O O O Hf Hf O Hf Hf Hf Hf O Hf O O Hf Hf Hf O O O O O O Hf Hf O O O O O O O Hf O O Hf O O O O O Hf O Hf O O O O O O O Hf O Hf O Hf Hf O O O Hf O Hf Hf Ga O Ga Al O O O O Al Ga O O O Al O Al O Ga O O", "tags": "11100111110010101000110110011010100010101011100001110010100110110111010111121121121111111211121121112122112111212211122121112212122112112111221111111111111111111111", "positions_angstrom": [[0.796, 3.126, 15.012], [5.043, 4.922, 10.703], [3.053, 8.838, 12.388], [3.596, 3.694, 6.862], [5.059, 10.08, 8.682], [5.897, 6.27, 11.138], [2.23, 4.693, 12.994], [9.657, 1.847, 12.063], [7.787, 3.499, 11.052], [3.057, 0.998, 14.623], [6.963, 6.134, 8.45], [6.933, 4.547, 8.74], [9.292, 0.375, 11.456], [4.485, 0.013, 5.472], [7.078, 0.78, 14.12], [4.47, 0.942, 7.986], [3.108, 1.044, 12.998], [0.477, 1.61, 8.129], [4.698, 9.013, 7.534], [1.615, 8.083, 7.321], [6.828, 6.274, 12.486], [0.028, 6.0, 9.523], [4.222, 6.594, 6.815], [10.178, 4.228, 11.264], [2.833, 9.98, 15.224], [10.227, 4.294, 7.471], [6.672, 10.283, 8.849], [4.442, 8.985, 11.564], [3.403, 3.596, 13.062], [5.058, 1.201, 6.469], [8.706, 4.197, 13.322], [3.952, 9.093, 6.071], [9.896, 0.092, 9.966], [4.401, 7.62, 5.534], [2.312, 8.982, 6.112], [0.42, 6.954, 7.249], [0.763, 8.63, 14.432], [8.428, 6.353, 7.747], [4.531, 3.556, 9.911], [5.656, 6.439, 7.558], [1.942, 1.999, 15.163], [4.059, 3.789, 8.41], [3.911, 2.273, 12.284], [3.489, 2.649, 10.77], [7.19, 3.218, 9.607], [4.502, 2.638, 6.018], [7.608, 0.792, 7.95], [0.862, 3.185, 7.946], [8.03, 2.126, 8.821], [9.822, 8.605, 13.575], [4.512, 1.564, 15.183], [0.81, 4.879, 10.405], [9.959, 5.845, 7.988], [2.048, 3.235, 6.846], [4.81, 7.421, 11.391], [10.395, 0.1, 8.383], [6.841, 6.807, 9.911], [1.39, 3.783, 9.373], [3.802, 5.15, 6.214], [4.371, 9.71, 10.101], [5.489, 1.911, 12.412], [8.996, 0.065, 7.521], [0.96, 3.901, 13.599], [6.46, 0.606, 12.631], [0.916, 9.347, 8.122], [9.086, 3.364, 12.014], [5.765, 2.535, 9.805], [4.694, 7.748, 14.776], [6.688, 1.162, 6.634], [1.953, 5.313, 11.507], [2.917, 7.122, 7.73], [5.329, 4.681, 14.004], [3.148, 7.748, 20.821], [0.93, 0.472, 17.464], [2.288, 7.352, 16.179], [6.746, 0.248, 24.528], [7.924, 3.354, 19.207], [9.848, 8.933, 17.157], [8.676, 6.024, 22.888], [4.016, 5.431, 19.68], [5.669, 2.527, 17.225], [9.94, 3.984, 22.147], [7.138, 3.843, 15.73], [9.521, 0.295, 18.238], [2.776, 7.978, 14.121], [3.009, 2.211, 17.94], [2.719, 0.491, 18.824], [5.838, 6.523, 19.594], [0.228, 2.37, 21.114], [5.274, 5.824, 23.398], [4.155, 2.856, 20.201], [5.538, 2.312, 21.601], [4.725, 0.014, 18.216], [3.586, 9.415, 23.356], [9.319, 7.734, 18.729], [10.324, 5.878, 21.475], [7.612, 7.602, 22.182], [9.182, 4.786, 19.828], [9.439, 1.908, 19.522], [8.224, 0.858, 16.598], [6.658, 4.825, 24.372], [4.65, 7.657, 18.219], [0.378, 7.525, 22.652], [5.506, 9.866, 23.338], [2.752, 7.156, 18.988], [9.074, 7.533, 20.781], [7.42, 2.69, 22.438], [6.259, 6.028, 21.562], [8.944, 3.67, 17.489], [1.225, 3.791, 19.927], [1.998, 2.487, 22.273], [1.508, 0.912, 20.364], [2.75, 0.559, 22.1], [6.072, 7.894, 23.508], [2.519, 5.89, 14.1], [0.3, 4.802, 18.286], [6.405, 4.637, 18.728], [6.391, 0.28, 21.721], [4.632, 4.111, 22.375], [2.196, 5.461, 17.92], [3.519, 6.555, 23.9], [2.906, 4.101, 21.27], [5.967, 6.398, 16.406], [1.217, 9.175, 16.494], [8.554, 9.281, 22.799], [9.898, 0.816, 22.243], [10.236, 9.477, 19.658], [8.911, 2.411, 24.477], [9.921, 9.733, 12.408], [1.847, 5.65, 21.865], [4.466, 1.301, 22.924], [4.282, 3.658, 18.242], [7.815, 9.819, 18.846], [8.188, 0.94, 23.358], [3.892, 4.446, 16.363], [10.207, 9.293, 21.651], [8.312, 4.067, 23.573], [6.619, 1.886, 19.835], [3.963, 0.106, 20.553], [7.487, 6.965, 18.418], [2.469, 7.683, 22.656], [1.465, 9.614, 22.404], [6.093, 10.215, 19.749], [7.764, 5.578, 16.744], [5.952, 6.28, 14.414], [6.306, 8.345, 20.576], [5.333, 0.786, 16.694], [7.637, 10.16, 15.338], [9.644, 7.134, 12.942], [7.867, 6.322, 14.882], [6.149, 9.588, 16.2], [0.992, 4.302, 16.157], [5.281, 8.006, 16.53], [8.4, 2.585, 15.907], [9.668, 6.218, 17.322], [9.932, 2.335, 15.08], [0.577, 6.629, 19.474], [2.435, 5.494, 16.096], [8.673, 9.026, 14.618], [8.449, 5.921, 13.27], [7.651, 0.393, 11.534], [5.258, 3.534, 15.38], [5.522, 9.776, 12.484], [2.267, 8.992, 18.252]]}, "structure_after_r2SCAN": {"cell_angstrom": [10.5, 10.5, 30.0], "elements": "Si O O Si Si Si Si O O Si Si O Si O O O O O O Si O O Si O O O O Si O Si O Si O O O O O O Si O O O Si O Si O Si Si O Si O Si Si O O Si O O O O O O O Si O Si O O O O O O O O O O Hf O O O O O O Hf Hf O Hf Hf Hf Hf O Hf O O Hf Hf Hf O O O O O O Hf Hf O O O O O O O Hf O O Hf O O O O O Hf O Hf O O O O O O O Hf O Hf O Hf Hf O O O Hf O Hf Hf Ga O Ga Al O O O O Al Ga O O O Al O Al O Ga O O", "tags": "11100111110010101000110110011010100010101011100001110010100110110111010111121121121111111211121121112122112111212211122121112212122112112111221111111111111111111111", "positions_angstrom": [[0.576, 3.037, 14.973], [4.968, 4.873, 10.694], [2.958, 8.752, 12.366], [3.596, 3.694, 6.862], [5.059, 10.08, 8.682], [5.796, 6.233, 11.103], [2.077, 4.613, 13.011], [9.537, 1.815, 12.077], [7.68, 3.477, 11.069], [2.85, 0.917, 14.589], [6.963, 6.134, 8.45], [6.933, 4.547, 8.74], [9.186, 0.356, 11.438], [4.485, 0.013, 5.472], [6.904, 0.722, 14.115], [4.47, 0.942, 7.986], [2.938, 0.961, 12.962], [0.477, 1.61, 8.129], [4.698, 9.013, 7.534], [1.615, 8.083, 7.321], [6.641, 6.231, 12.5], [0.004, 5.996, 9.527], [4.222, 6.594, 6.815], [10.086, 4.128, 11.165], [2.621, 9.902, 15.201], [10.227, 4.294, 7.471], [6.672, 10.283, 8.849], [4.344, 8.929, 11.528], [3.231, 3.495, 13.053], [5.058, 1.201, 6.469], [8.624, 4.199, 13.297], [3.952, 9.093, 6.071], [9.851, 0.1, 9.963], [4.401, 7.62, 5.534], [2.312, 8.982, 6.112], [0.42, 6.954, 7.249], [0.557, 8.56, 14.409], [8.428, 6.353, 7.747], [4.484, 3.502, 9.911], [5.656, 6.439, 7.558], [1.714, 1.899, 15.118], [4.059, 3.789, 8.41], [3.76, 2.189, 12.262], [3.419, 2.593, 10.735], [7.151, 3.205, 9.596], [4.502, 2.638, 6.018], [7.608, 0.792, 7.95], [0.862, 3.185, 7.946], [8.03, 2.126, 8.821], [9.626, 8.568, 13.548], [4.291, 1.495, 15.174], [0.744, 4.844, 10.399], [9.959, 5.845, 7.988], [2.048, 3.235, 6.846], [4.689, 7.376, 11.273], [10.395, 0.1, 8.383], [6.807, 6.771, 9.928], [1.39, 3.783, 9.373], [3.802, 5.15, 6.214], [4.335, 9.713, 10.09], [5.331, 1.814, 12.387], [8.996, 0.065, 7.521], [0.787, 3.817, 13.566], [6.333, 0.536, 12.612], [0.916, 9.347, 8.122], [8.995, 3.342, 12.003], [5.732, 2.501, 9.781], [4.474, 7.689, 14.77], [6.688, 1.162, 6.634], [1.833, 5.282, 11.543], [2.917, 7.122, 7.73], [5.108, 4.622, 14.016], [2.861, 7.63, 20.829], [0.657, 0.37, 17.447], [2.064, 7.282, 16.163], [6.431, 0.139, 24.527], [7.62, 3.244, 19.171], [9.602, 8.81, 17.166], [8.361, 5.915, 22.887], [3.703, 5.323, 19.668], [5.412, 2.423, 17.254], [9.625, 3.875, 22.146], [6.897, 3.741, 15.726], [9.256, 0.179, 18.252], [2.577, 7.923, 14.098], [2.723, 2.118, 17.944], [2.442, 0.391, 18.824], [5.538, 6.422, 19.584], [-0.083, 2.258, 21.115], [4.958, 5.715, 23.397], [3.846, 2.751, 20.202], [5.221, 2.206, 21.604], [4.436, -0.1, 18.183], [3.271, 9.307, 23.355], [9.04, 7.616, 18.736], [10.01, 5.762, 21.476], [7.297, 7.493, 22.181], [8.856, 4.672, 19.818], [9.146, 1.804, 19.507], [8.004, 0.766, 16.597], [6.343, 4.717, 24.371], [4.362, 7.549, 18.211], [0.063, 7.416, 22.651], [5.191, 9.758, 23.337], [2.442, 7.053, 18.994], [8.765, 7.425, 20.786], [7.105, 2.582, 22.437], [5.934, 5.925, 21.553], [8.693, 3.561, 17.474], [0.909, 3.702, 19.934], [1.683, 2.378, 22.272], [1.214, 0.818, 20.353], [2.435, 0.45, 22.1], [5.756, 7.786, 23.507], [2.337, 5.809, 14.118], [0.023, 4.679, 18.265], [6.095, 4.532, 18.716], [6.076, 0.171, 21.72], [4.317, 4.002, 22.374], [1.893, 5.386, 17.895], [3.204, 6.447, 23.899], [2.594, 3.997, 21.272], [5.733, 6.339, 16.401], [0.957, 9.088, 16.48], [8.239, 9.173, 22.798], [9.583, 0.707, 22.242], [9.94, 9.367, 19.671], [8.595, 2.302, 24.476], [9.778, 9.695, 12.39], [1.531, 5.541, 21.864], [4.151, 1.193, 22.923], [4.011, 3.552, 18.248], [7.52, 9.731, 18.825], [7.873, 0.831, 23.358], [3.647, 4.372, 16.376], [9.892, 9.178, 21.665], [7.997, 3.958, 23.572], [6.329, 1.782, 19.849], [3.672, 0.011, 20.547], [7.211, 6.846, 18.439], [2.154, 7.574, 22.655], [1.149, 9.505, 22.403], [5.807, 10.115, 19.746], [7.508, 5.484, 16.74], [5.735, 6.221, 14.414], [6.014, 8.246, 20.566], [5.093, 0.693, 16.687], [7.415, 10.083, 15.333], [9.429, 7.104, 12.917], [7.65, 6.249, 14.89], [5.915, 9.51, 16.182], [0.756, 4.208, 16.12], [5.025, 7.934, 16.537], [8.177, 2.486, 15.882], [9.395, 6.102, 17.322], [9.7, 2.262, 15.03], [0.277, 6.514, 19.48], [2.191, 5.423, 16.084], [8.477, 8.987, 14.59], [8.252, 5.891, 13.277], [7.538, 0.365, 11.522], [5.016, 3.466, 15.388], [5.432, 9.677, 12.477], [1.978, 8.891, 18.255]]}, "run_times": ["melt and quench of 2 cells with the learned potential PET-MAD, 64 runs (164 atoms): 2,013 to 5,082 s each on 4 vCPUs (AMD EPYC, Intel Xeon).", "r²SCAN relaxation, 128 runs (164 atoms): 107 to 628 s each on 16 vCPUs (AMD EPYC, Intel Xeon).", "HSE06 single point, 4 runs (164 atoms): 346 to 918 s each on 16 vCPUs (AMD EPYC, Intel Xeon)."]}